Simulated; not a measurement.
{"formula": "Sr2LuNbO6", "space_group": "P2_1/c", "property": "electronic permittivity and Born charges", "method": {"name": "HSE06 perturbation theory, with the ions held, on the structure from r²SCAN", "program": "dft", "known_error": "In our tests of HSE06 on 19 crystals without moments, the electronic permittivity was typically 2% from the measured one, and at worst 35% too low."}, "notes": ["The indices and the reflectance, at normal incidence, hold well below the gap and above the vibrations, and the polarisability is by Clausius and Mossotti's relation. A single permittivity is a mean over directions, and the single index and the reflectance follow from the mean electronic permittivity. The principal indices are listed lowest first, and the birefringence is their spread.", "Tensors have x along a and y in the plane of a and b, and a Born tensor is that of the atom at its site's listed position, with a row for each direction of the field. An element's sites are numbered in the structure's order.", "The structure's stability wasn't tested in HSE06.", "The remaining notes are on the crystal's structure and ground state.", "In a wide-gap oxide of Ti, V, Nb, Ta, Mo or W, the gap in r²SCAN is typically 0 to 15% below the measured edge of absorption, by our tests."], "caution": "Some of these results are doubtful; see the notes after them.", "structure": {"cell": {"a": 5.774, "b": 5.826, "c": 10.004, "beta": 125.1}, "sites": [["Sr", "4e", 0.2569, 0.0327, 0.7498], ["Lu", "2a", 0, 0, 0], ["Nb", "2d", 0.5, 0, 0.5], ["O", "4e", 0.1878, 0.0193, 0.2625], ["O", "4e", 0.2648, 0.7023, 0.0383], ["O", "4e", 0.3402, 0.2255, 0.0407]], "relaxed_in": "r²SCAN", "starting_structure": "a calculated one from the Materials Project"}, "values": {"electronic_permittivity": 4.06, "refractive_index": 2.01, "principal_refractive_indices": [2.011, 2.014, 2.019], "birefringence": 0.008, "reflectance_below_the_gap": 0.113, "electronic_polarisability_Å3_per_formula_unit": 16.6, "electronic_permittivity_tensor": [[4.07, 0, -0.01], [0, 4.06, 0], [-0.01, 0, 4.05]], "born_charges_e": [{"site": "Sr", "mean": 2.5, "tensor": [[2.55, -0.12, -0.06], [-0.14, 2.48, 0.03], [0.04, 0.08, 2.47]]}, {"site": "Lu", "mean": 4.48, "tensor": [[4.47, -0.3, 0.45], [0.23, 4.47, 0.05], [-0.35, 0.12, 4.48]]}, {"site": "Nb", "mean": 6.75, "tensor": [[6.76, -0.22, -0.3], [0.07, 6.72, -0.1], [0.16, -0.1, 6.76]]}, {"site": "O1", "mean": -2.71, "tensor": [[-1.95, -0.01, -0.32], [-0.07, -1.75, 0.1], [-0.31, 0.1, -4.42]]}, {"site": "O2", "mean": -2.7, "tensor": [[-3.32, 1.28, 0.16], [1.28, -2.95, -0.1], [0.19, -0.08, -1.83]]}, {"site": "O3", "mean": -2.7, "tensor": [[-2.9, -1.26, 0.15], [-1.31, -3.38, 0.25], [0.18, 0.25, -1.84]]}]}, "ground_state": {"method": "r²SCAN", "program": "dft", "energy_above_hull_meV_per_atom": 0, "magnetic_order": "none"}, "notes_on_the_results": {"notes": ["Those differ slightly, which adds to the error of any difference between the runs, and can by itself fail a check.", "The field's k-mesh was a little too coarse. So HSE06's response is corrected by two thirds of the change that r²SCAN shows from that mesh to a converged one, since HSE06's electronic permittivity changed by about that share in our tests. Uncorrected, the mean electronic permittivity is 3.99.", "The remaining notes are on the crystal's structure and ground state.", "Learned potentials relaxed some other structures of this formula and put them higher, and DFT didn't calculate them, so one may still be lower."]}, "run_times": {"this_property": ["HSE06 single point (20 atoms, 8 k-points): 14 s on 16 vCPUs (AMD EPYC).", "HSE06 DFPT permittivity and Born charges with their ground state (20 atoms, 8 k-points): 7.6 min on 16 vCPUs (AMD EPYC).", "r²SCAN DFPT permittivity and Born charges with their ground state (20 atoms, 8 k-points): 2.3 min on 4 vCPUs (AMD EPYC).", "r²SCAN DFPT permittivity and Born charges with their ground state (20 atoms, 36 k-points, further k-points of its own for the field's response): 19 s on 16 vCPUs (AMD EPYC).", "Together these used 2.3 vCPU-hours."]}}